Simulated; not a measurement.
{"formula": "TlBiVCl6", "space_group": "P-31c", "property": "orbital make-up of the electronic states", "method": {"name": "r²SCAN+U+rVV10 (U = 1 eV on V), with Löwdin's projections of the states", "program": "our DFT code", "known_error": "In our tests on eleven compounds of Cr to Ni, VASP's U, which acts on other orbitals than our DFT code's, gave the d states 1 to 9 points more of the valence edge, in one made the lowest empty state another band's, and moved the d states' centre up by up to 0.4 eV and the anion's p down by up to 0.6 in the five where those were compared, while another choice of orbitals often changes a share by 10 to 60% of itself."}, "notes": ["Our DFT code projects the states on free atoms' orbitals, made orthogonal by Löwdin's method, and our own script averages over energy, so counts and shares are approximate.", "A shell's centre is the mean energy of the middle 80% of its filled states, over all its element's atoms, and its marks are the means around their 10% and 90% points. Its count includes its share of the bonds, so a formally empty shell has one too.", "Energies are from the valence-band top, and states are counted down to −17 eV. A shell may have gaps between its marks, so its centre is a mean and needn't be a level. Weight in a distant band can pull a mark far out, and the centre too.", "The U lowers the filled states of the shell that it acts on and raises the empty ones, so these figures depend on its size.", "The shares of the highest filled and the lowest empty state are means over any states that are degenerate with them. Those within 0.3 eV can differ, since a flatter band nearby can outweigh that state.", "The rest of the states lies in shells that aren't named, such as most elements' outer s, or in no orbital, as between the atoms. Most metals' empty p shells aren't projected on, so their neighbours' counts and shares take in part of that weight.", "These states are calculated without spin–orbit coupling, which would split Bi 6p and Tl 6p.", "The remaining notes are on the crystal's structure and ground state.", "In our tests on five chlorides and bromides, the gap in r²SCAN with a U was up to 1.5 eV too narrow.", "With spin–orbit coupling a gap in r²SCAN+U+rVV10 is usually too narrow, so it needn't be nearer the real one than the gap without.", "r²SCAN+U+rVV10 can choose the wrong magnetic order, or give one to a crystal that really has none."], "caution": "The crystal's structure or ground state is in some doubt; see the notes after the results.", "structure": {"cell": {"a": 6.795, "c": 13.451}, "sites": [["Tl", "2b", 0, 0, 0], ["Bi", "2c", "1/3", "2/3", 0.25], ["V", "2d", "2/3", "1/3", 0.25], ["Cl", "12i", 0.0241, 0.3826, 0.6398]], "relaxed_in": "r²SCAN+U+rVV10 (U = 1 eV on V)", "starting_structure": "a calculated one from the Alexandria database"}, "values": {"filled_shells": {"Tl 6s": {"electrons_per_atom": 2.0, "centre_eV": -4.21, "lower_mark_eV": -5.9, "upper_mark_eV": -1.8}, "Tl 6p": {"electrons_per_atom": 0.7, "centre_eV": null, "lower_mark_eV": null, "upper_mark_eV": -2.8}, "Bi 6s": {"electrons_per_atom": 2.0, "centre_eV": -10.5, "lower_mark_eV": -14.3, "upper_mark_eV": -3.1}, "Bi 6p": {"electrons_per_atom": 1.8, "centre_eV": null, "lower_mark_eV": null, "upper_mark_eV": -3.9}, "V 3d": {"electrons_per_atom": 3.6, "centre_eV": -0.9, "lower_mark_eV": -4.1, "upper_mark_eV": -0.1}, "Cl 3p": {"electrons_per_atom": 5.5, "centre_eV": -3.58, "lower_mark_eV": -5.2, "upper_mark_eV": -2.4}}, "shares_within_0.3_eV_of_the_valence_band_top_percent": {"V 3d": 85, "Cl 3p": 12, "Bi 6p": 1, "Tl 6p": 1, "the rest": 1}, "shares_within_0.3_eV_of_the_conduction_band_bottom_percent": {"Bi 6p": 55, "Cl 3p": 17, "Tl 6p": 11, "V 3d": 7, "the rest": 10}, "shares_of_the_highest_filled_state_percent": {"V 3d": 80, "Cl 3p": 16, "Tl 6s": 2, "Bi 6s": 1, "the rest": 1}, "shares_of_the_lowest_empty_state_percent": {"Bi 6p": 59, "Cl 3p": 17, "Tl 6p": 13, "the rest": 11}}, "ground_state": {"method": "r²SCAN+U+rVV10", "program": "our DFT code", "energy_above_hull_meV_per_atom": 40, "magnetic_order": "antiferromagnetic", "kind_of_order_is_decided_in_this_method": false}, "notes_on_the_results": {"notes": ["Part of Tl 6p lies far down, among the s bands, which pull its lower mark down to −16.1 eV, and can pull its centre too, which comes out at −6.66 eV, so neither is given as a value.", "Part of Bi 6p lies far down, among the s bands, which pull its lower mark down to −15.9 eV, and can pull its centre too, which comes out at −6.29 eV, so neither is given as a value.", "The remaining notes are on the crystal's structure and ground state.", "The magnetic order is undecided, since the lowest states are too close to rank with confidence.", "The gap depends on the order: in r²SCAN+U+rVV10 and on the same k-points, another state, with a net moment of 3.0 μB per formula unit, has a gap that is 0.06 eV narrower.", "The ground state's band edges weren't searched for again with spin–orbit coupling, so its gap with that may be too wide."]}, "run_times": {"this_property": ["Our DFT code, r²SCAN+U+rVV10 single point with density of states (36 atoms, 36 k-points, 200-point k-mesh for the density of states, spin-polarised): 4.7 min on 16 vCPUs (Intel Xeon)."]}}